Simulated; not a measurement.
{"film": "amorphous In–Ga–Zn oxide (In:Ga:Zn = 2:1:3)", "defect": "a doubly ionised oxygen vacancy", "series": "Oxygen vacancies in whole cells of amorphous In–Ga–Zn oxides, from film to film", "method": "Plane-wave PAW DFT in our DFT code, at the one k-point (¼, ¼, ¼) and at the film's own fixed lattice. r²SCAN found the structures, with the middle of a smooth cutoff at 330 eV in the searches and then at 540 eV. HSE06, DD-PBE0 and HISS are single points at those structures, at 510 eV. DD-PBE0 has 1/ε∞ = 0.26 of exact exchange, by the film's calculated ε∞, and HISS is a double range-separated hybrid. An even number of electrons was relaxed without spin, and then tested for a lower magnetic state in r²SCAN, but not in the hybrids. \"HSE06, relaxed\" has each structure converged again in HSE06. The search alone was at the k-point (½, ½, ½). A site is named by the metals about its O in the perfect film. A vacancy's site is the O's place that is left over when all O are matched to those by the least movement. The vacancy was relaxed at every O, and again with each near O halfway into it. Further starts came from a learned potential, which relaxed nine hard shakes at every O, and annealed the 16 lowest sites for 16 ps at up to 900 K. The neutral vacancy was relaxed at every O and about the lowest ionised forms, with metals drawn together, but had no anneal of its own, which may raise the level. A neutral form counts only if it keeps its electrons, though one that gives them to the conduction band may lie lower. A minimum or a hop wasn't kept if its atoms that move over 0.5 Å (16 or more, for a neutral form) form a chain across the cell, and so join their own images. A glass can relax for good when it's disturbed. So at low or limiting minima the defect was undone and the film relaxed, and any gain of over 0.05 eV was added back there, and at each minimum that is nearer to that film than to the first. That test can miss a gain, so a low site may still owe some of its depth to one. It can also find a gain that a form hadn't taken, which puts that form too high. A vacancy's O was put back in its own place and in other holes, 24 of them for the lowest sites. A minimum's chain across the cell was counted from the first film. But once the search had ended, up to two refused minima of charge +2 were tested further, if they lay over 0.05 eV under the lowest and had no chain as counted from a film that had relaxed for good. Each was kept if it stayed that low after more tests for a gain, and also after allowing for its change against plain vacancies in a cell four times as large. A gain that those tests found was also added back at any kept minimum that is nearer to its film than to every earlier one. The table's energies are r²SCAN single points at 540 eV on the search's structures. An O's lowest minimum may also be one that the search for hops came upon, and the low sites were searched hardest. The cell's lowest were relaxed again at 540 eV. A linear fit of ours, of the hybrids' energies to interatomic distances, then picked any further minima of charge +2 that a hybrid might put under the lowest, and up to three of those were converged too. One was passed over if it lay in another relaxed film, or if its own or a neighbour's undoing showed a gain in r²SCAN, or by that fit one of over half its depth in a hybrid. No value is the fit's. A formation energy has the Fermi level at the same method's conduction edge, with the atoms at rest, counts O from ½O₂ and H from ½H₂, and has Kumagai and Oba's correction for a charge's images, as the mean over the cell's converged structures at that charge. The level is the Fermi level at which the lowest forms that were found at the two charges tie, wherever they lie in the cell. It's counted from that edge, so one in the gap is negative. Lengths, charges and harmonic wavenumbers are r²SCAN's. In, Ga and Zn count as bonded to O within 2.65, 2.35 and 2.5 Å, and to H within 2.45, 2.2 and 2.25. A bond to O is broken or made if it passes that by 0.15 Å on both sides.", "film's_making": "The film is modelled by 7 cubic, periodic and stoichiometric cells of 162 atoms, with no surface and no hydrogen of their own. A learned potential cooled each from a melt, at 10 K/ps from 1,900 to 700 K, at no pressure. 3 more of this film's cells were dropped for beginning to crystallise. r²SCAN relaxed the cells to zero pressure, though a cube keeps a shear stress of about 1 GPa, and aged them: it put a vacancy (neutral, and +2) or a proton at each O, or a hydride beside each metal atom, relaxed, undid that and relaxed again, and kept any form that was over 0.04 eV lower with no O–O or metal–metal bond. A wider search can still find lower ones. A sputtered or ALD film isn't made so, and its structure may differ.", "known_errors": "In six cells of different compositions, r²SCAN's search for the ionised vacancy went on with more starts at every O, about 65% more hops and a longer anneal at 1,000 K, which lowered the lowest site in two, by 0.05 and 0.15 eV (2 and 10% of the long-range barrier). None of those cells was of lowered density. A minimum that is nearer to several relaxed films than to the first takes the greatest of their gains, which may be too much. At the search's own sites every method takes r²SCAN's gain, which the lowest has in about a third of the cells. Some of a site's depth in a hybrid may be a gain of the film's that r²SCAN lacks. The remaining tests were of defects at single sites in such films. Forms in five compositions were relaxed again in cells eight times as large, in r²SCAN at the lower cutoff and with no new search. Some bare vacancies then gave their electrons to the band, and fell by 0.4 to 1.5 eV (30% of r²SCAN's gap or more), so the small cell can hold forms that a film wouldn't. They were all three neutral ones whose filled level lay within 0.3 eV of the conduction edge, three of 13 from there to 0.7, and seven of nine at +1 within 0.6, but none of 13 deeper forms. With electrons kept at the defect, 39 levels moved by 0.05 eV (root mean square; 4% of that gap), and 81 formation energies by 0.06, but 20 others, in which more than five atoms move over 0.5 Å, by 0.18 (15%). At the same structures, 16 r²SCAN levels differed in VASP by 0.04 eV, and 40 formation energies by 0.07 (root mean squares; 3 and 5% of the gap). From each method's conduction edge, 29 levels lay on average 0.57 eV higher in r²SCAN than in the RPA with G₀W₀'s edge, and 0.40 higher in HSE06 (19 and 14% of G₀W₀'s gap). DD-PBE0's and HISS's differed from the RPA's by 2 and 5% of it (root mean squares), though their gaps are 17% wider.", "lab_check": "We found no measured thermodynamic level or formation energy of this defect in an amorphous film, so those and their trends with composition are unchecked. In crystalline ZnO, each method makes the vacancy deep, with no stable +1 charge, as is observed. Its filled level's depth there was 32% (1.0 eV) less than its absorption peak's energy in HSE06, which misses our bar of 0.8 eV, and 9 to 11% less in DD-PBE0 and HISS. With no bar set, 53 neutral vacancies' filled levels in amorphous InGaZnO₄ were compared with the mean optical depths of states in two sorts of transistor, which were put down to vacancies only by comparison with DFT. On average HSE06's were 17 and 31% too shallow, DD-PBE0's 36 and 13% too deep, and HISS's within 15%. HSE06's gap of amorphous InGaZnO₄ is 21% under measured ones, and DD-PBE0's and HISS's are 8 to 9% over.", "cell": {"name": "cell 2", "atoms": "In24 Ga12 Zn36 O90", "side_Å": 12.63, "film's_density_g/cm³": 6.06, "defects_per_cm³": "5e+20"}, "table_in_r²SCAN": {"columns": "the O that was taken out and its metals; after a plain relaxation, the O whose place is vacant, the furthest move of an atom in Å and the energy; and the energy of the lowest minimum that was found with the first O's place vacant. Energies are in eV, over the table's lowest.", "rows": ["72 In2Zn2 72 0.8 0.90 0.67", "73 In2Zn2 73 1.4 2.00 1.87", "74 InGaZn2 74 1.0 1.39 1.38", "75 InGaZn 75 0.9 2.11 1.64", "76 InGaZn2 76 0.7 3.60 3.12", "77 In3Zn 77 0.8 1.50 1.13", "78 InGaZn2 91 3.1 1.20 2.87", "79 InGaZn2 79 0.5 3.30 3.29", "80 InZn3 80 1.1 2.13 2.13", "81 InZn3 81 1.4 2.35 2.35", "82 In2GaZn 82 1.2 2.12 2.12", "83 In2Ga 83 0.9 2.09 2.06", "84 InGaZn2 75 2.0 1.82 none", "85 In2Zn2 85 0.7 0.85 0.80", "86 In2GaZn 86 0.7 1.78 1.76", "87 Ga2Zn2 87 1.1 1.00 0.76", "88 GaZn3 88 0.6 2.52 1.68", "89 In2Ga 89 1.5 2.08 2.08", "90 InZn3 90 0.8 1.44 1.09", "91 In2Zn 91 0.4 1.20 1.18", "92 InZn3 92 0.7 1.73 1.57", "93 In3Zn 93 0.8 2.10 2.10", "94 InZn3 94 0.8 2.22 2.22", "95 InZn3 95 0.6 0.00 0.00", "96 InGaZn 96 0.7 1.23 0.11", "97 In2Zn 97 0.6 2.30 2.30", "98 InGaZn2 98 0.7 2.65 2.65", "99 In2GaZn 99 1.1 2.51 2.50", "100 InGaZn2 100 0.8 0.38 0.16", "101 In4 101 0.7 1.67 1.57", "102 InZn2 102 0.9 2.12 2.03", "103 In2Ga 103 0.6 1.72 1.72", "104 InZn2 104 0.9 2.80 2.80", "105 In2GaZn 149 1.8 0.54 0.96", "106 In2Ga 106 1.2 1.47 1.38", "107 In2Zn2 107 0.6 0.66 0.31", "108 InZn3 108 1.5 1.79 1.79", "109 In2Zn2 109 0.9 1.81 1.40", "110 GaZn2 110 1.2 1.69 1.69", "111 In2Ga 111 0.7 1.99 1.95", "112 In2Ga 112 0.8 1.67 1.67", "113 In2Zn2 113 1.3 1.69 1.58", "114 In2Ga 114 0.8 2.01 2.01", "115 InGaZn2 115 1.2 1.07 1.07", "116 InZn3 116 1.1 0.59 0.59", "117 In2Ga 117 0.9 0.53 0.26", "118 InGaZn2 95 2.9 0.00 2.02", "119 InZn3 95 2.1 0.18 0.80", "120 InZn3 120 1.1 0.98 0.55", "121 GaZn3 121 1.0 1.57 1.43", "122 In3Zn 122 0.5 2.23 2.23", "123 InGaZn 123 0.6 1.63 1.13", "124 InZn3 124 1.7 1.79 1.79", "125 InZn2 125 0.7 1.04 0.60", "126 In2Zn2 126 1.2 1.47 1.39", "127 InGaZn2 127 1.1 1.33 1.13", "128 In2Zn2 100 1.6 0.95 2.40", "129 GaZn3 129 1.0 1.19 0.58", "130 In2Zn2 130 1.1 0.87 0.82", "131 In3Zn 131 1.1 1.81 1.70", "132 In2Ga 153 2.4 1.58 1.52", "133 Zn3 133 0.7 2.36 1.91", "134 Ga2Zn 87 1.7 1.33 1.93", "135 In2Ga 135 0.9 1.55 1.49", "136 GaZn2 136 1.1 2.81 2.81", "137 Zn4 137 0.5 2.32 2.04", "138 InGaZn2 138 1.4 1.08 1.01", "139 GaZn2 139 0.9 0.61 0.52", "140 In2Zn2 140 0.8 3.04 3.04", "141 InZn3 141 0.6 2.11 2.11", "142 InGaZn 123 1.5 1.70 2.79", "143 In2Zn2 143 0.7 1.88 1.88", "144 In2Zn2 144 1.0 1.83 1.82", "145 In2GaZn 107 2.5 0.56 none", "146 InZn3 100 2.5 0.38 none", "147 InGaZn2 147 1.3 2.56 1.89", "148 In2Zn 117 1.6 0.50 0.65", "149 InGaZn 149 0.8 0.87 0.32", "150 InZn3 150 0.7 1.29 0.61", "151 InGaZn2 139 2.9 0.61 2.70", "152 In2Zn2 152 0.7 1.93 1.88", "153 InGaZn2 153 1.4 1.58 1.58", "154 In2Zn2 154 0.8 1.67 1.46", "155 InGaZn2 100 3.2 0.95 4.60", "156 In2GaZn 156 1.3 1.46 1.46", "157 In3Zn 107 1.9 0.78 none", "158 Ga2Zn 156 1.8 1.46 1.45", "159 InGaZn2 159 1.3 1.61 1.50", "160 In3Zn 160 0.8 2.47 2.28", "161 InGa2Zn 107 2.2 0.56 2.09"], "after_a_plain_relaxation": {"mean_eV": 1.56, "standard_deviation_eV": 0.73, "mean_by_metals_eV": {"In2Zn": "1.33 at 3 sites", "InZn3": "1.36 at 14 sites", "In2GaZn": "1.50 at 6 sites", "InGaZn": "1.51 at 5 sites", "In2Zn2": "1.54 at 14 sites", "InGaZn2": "1.57 at 16 sites", "In2Ga": "1.67 at 10 sites", "GaZn2": "1.70 at 3 sites", "GaZn3": "1.76 at 3 sites", "In3Zn": "1.82 at 6 sites", "InZn2": "1.99 at 3 sites"}}}, "cell's_gap_eV": {"r²SCAN": 1.14, "HSE06": 2.24, "DD-PBE0": 3.03, "HISS": 3.15, "HSE06, relaxed": 2.3}, "lowest_at_charge_+2": [{"site": "O 95 (InZn3)", "its_metals_in_the_perfect_film_(and_how_many_O_each_has)": "Zn at 2.00 Å (5 O), Zn at 2.00 Å (4 O), Zn at 2.05 Å (4 O), In at 2.14 Å (5 O)", "film's_change": {"furthest_move": "Zn by 0.57 Å", "move_over_0.5_Å": "2 Zn", "bonds_broken": "1 Zn–O", "bonds_made": "2 Zn–O"}, "atoms_within_3.5_Å_xyz": "O -1.92 1.07 -0.36; O -0.21 -0.93 2.10; Zn -1.60 -0.09 -1.82; In -2.04 0.08 1.49; Zn 1.07 -2.22 0.57; Zn 1.41 2.03 0.59; O 1.60 -1.81 -1.31; O 1.84 1.68 -1.24; Zn 1.90 -0.08 -2.04; O 2.52 -0.93 1.20; O 0.05 0.32 -2.97; Ga 1.48 -0.34 2.61; O -0.06 3.29 0.68; O 1.75 1.46 2.49; O -2.90 -1.61 0.77; Zn -1.67 2.96 -0.52; O -1.54 -1.90 -2.42", "formation_energy_eV": {"r²SCAN": 1.6, "HSE06": 1.77, "DD-PBE0": 2.48, "HISS": 2.83, "HSE06, relaxed": 1.82}, "notes": ["Converging it again in HSE06 moved an atom by 0.5 Å, to the same structure as another site, so the two count once in relaxed HSE06."]}, {"site": "O 95 (InZn3)", "its_metals_in_the_perfect_film_(and_how_many_O_each_has)": "Zn at 2.00 Å (5 O), Zn at 2.00 Å (4 O), Zn at 2.05 Å (4 O), In at 2.14 Å (5 O)", "film's_change": {"furthest_move": "O by 0.70 Å", "move_over_0.5_Å": "1 O and 3 Zn", "bonds_broken": "1 Zn–O", "bonds_made": "3 Zn–O"}, "atoms_within_3.5_Å_xyz": "O -1.70 1.03 -0.32; O -0.18 -0.96 2.11; Zn -1.60 -0.10 -1.82; In -1.99 0.07 1.49; Zn 1.39 2.02 0.58; Zn 1.07 -2.22 0.58; O 1.60 -1.82 -1.31; Zn 1.90 -0.10 -2.04; O 1.86 1.66 -1.25; O 2.53 -0.94 1.19; O 0.06 0.30 -2.99; Ga 1.50 -0.35 2.61; O -0.05 3.29 0.68; O 1.76 1.45 2.48; O -2.89 -1.61 0.78; Zn -1.69 2.92 -0.53; O -1.56 -1.91 -2.44", "formation_energy_eV": {"r²SCAN": 1.62, "HSE06": 1.76, "DD-PBE0": 2.46, "HISS": 2.78, "HSE06, relaxed": 1.82}}], "lowest_at_charge_0,_from_210_starts": [{"site": "O 126 (In2Zn2)", "trapped_electrons": {"of_the_highest_filled_level": "In with 3 O has 22% (and gains 0.72 e), Zn with 3 O has 16% (and gains 0.33 e)", "closest_of_those_metals": "In–Zn at 2.61 Å, against 3.38 in the perfect film"}, "film's_change": {"furthest_move": "O by 0.76 Å", "move_over_0.5_Å": "1 O and 1 In", "bonds_broken": "1 In–O and 1 Zn–O", "bonds_made": "1 In–O and 1 Zn–O"}, "atoms_within_3.5_Å_xyz": "Zn -0.81 -0.78 1.16; In 0.97 -1.12 -0.72; O -1.93 0.87 1.09; In -0.93 2.17 -0.37; Zn 1.53 0.94 1.64; O 0.60 -0.51 2.59; O 0.59 1.96 -1.79; O 2.78 0.63 0.22; O 0.18 2.40 1.64; O -0.30 -0.53 -3.08; O 2.53 -2.11 0.67; O -1.73 -2.45 1.55; O 2.43 -0.94 -2.19; O -1.99 1.77 -2.14", "formation_energy_eV": {"r²SCAN": 2.82, "HSE06": 2.54, "DD-PBE0": 2.57, "HISS": 2.91, "HSE06, relaxed": 2.53}}, {"site": "O 135 (In2Ga)", "trapped_electrons": {"of_the_highest_filled_level": "In with 3 O has 16% (and gains 0.66 e), Ga with 3 O has 12% (and gains 0.52 e)", "closest_of_those_metals": "In–Ga at 2.71 Å, against 3.48 in the perfect film"}, "film's_change": {"furthest_move": "In by 0.73 Å", "move_over_0.5_Å": "2 In, 2 O and 1 Ga", "bonds_broken": "2 In–O", "bonds_made": "1 In–O"}, "atoms_within_3.5_Å_xyz": "Ga -1.33 -0.31 -0.32; In 0.92 0.92 -1.20; O -1.25 -1.17 1.32; In 0.61 -1.86 1.91; O 2.34 -0.97 1.54; O -1.94 -1.44 -1.75; O -2.90 0.71 -0.07; O 2.17 -1.81 -1.54; O 3.14 0.77 -1.13; O 0.88 3.01 -1.45; O -1.78 1.42 -2.61", "formation_energy_eV": {"r²SCAN": 2.99, "HSE06": 2.71, "DD-PBE0": 2.73, "HISS": 3.01, "HSE06, relaxed": 2.71}}], "level_(+2/0)_from_the_conduction_edge_eV": {"r²SCAN": 0.61, "HSE06": 0.39, "DD-PBE0": 0.05, "HISS": 0.07, "HSE06, relaxed": 0.35}, "methods_agree_on_its_sign": true, "notes": ["The defect was undone at 39 minima of charge +2, and gains of up to 1.10 eV were added back at 92 of all 516.", "In the search's r²SCAN a refused minimum lay 0.30 eV (35% of the long-range barrier) under the lowest site, in a film that had relaxed for good, with the gain that was then known added back. It wasn't kept, as its own or a neighbouring minimum's test found a still lower film, though it may not have taken all that gain.", "After those tests another refused minimum of that sort lay 0.06 eV (7% of the long-range barrier) under the lowest that is kept, in the search's r²SCAN. It didn't have the full tests, which most such minima fail."], "run_times": ["rough r²SCAN relaxations of a search, in our DFT code, 113 runs (161 atoms): 151 to 2,221 s each on 4 vCPUs (AMD EPYC, Intel Xeon).", "relaxations with a learned potential, and not DFT, 2 runs (161 atoms): 75 to 76 s each on one shared H100.", "anneals by molecular dynamics, and relaxations with a learned potential, and not DFT, 2 runs (161 atoms): 327 to 328 s each on one shared H100.", "r²SCAN single points at the search's sites, with the search for lower states, in our DFT code, 6 runs (161 atoms): 80 to 97 s each on one H100.", "r²SCAN relaxation and single point, in our DFT code, 10 runs (161 to 162 atoms): 154 to 665 s each on 8 vCPUs (AMD EPYC, Intel Xeon).", "single points in HSE06, DD-PBE0, HISS, with the search for lower states, in our DFT code, 12 runs (161 atoms): 38 to 65 s each on one H100.", "HSE06 relaxation and single point, in our DFT code, 9 runs (161 atoms): 21 to 35 s each on one H100.", "single points in HSE06, DD-PBE0, HISS, with the search for lower states, in our DFT code (162 atoms): 574 s on 16 vCPUs (AMD EPYC).", "HSE06 relaxation and single point, in our DFT code (162 atoms): 355 s on 16 vCPUs (AMD EPYC).", "rough r²SCAN relaxations of a search, in our DFT code (162 atoms): 32 s on 8 vCPUs (AMD EPYC).", "single points in r²SCAN, HSE06, DD-PBE0, HISS, with the search for lower states, in our DFT code (162 atoms): 3,157 s on 32 vCPUs (Intel Xeon).", "single points in HSE06, with the search for lower states, in our DFT code (162 atoms): 38 s on one H100.", "the whole cell's rough r²SCAN force constants, by finite differences, in our DFT code, 10 runs (161 atoms): 122 to 164 s each on one H100.", "r²SCAN saddle search and single point, in our DFT code, 3 runs (161 atoms): 170 to 1,138 s each on 8 vCPUs (AMD EPYC, Intel Xeon).", "HSE06 saddle search and single point, in our DFT code (161 atoms): 28 s on one H100.", "the molecule O₂ in each method, in our DFT code (2 atoms): 46 s on one H200."]}